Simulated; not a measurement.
{"formula": "Tl2SnIBrCl2", "space_group": "I4mm", "property": "effective masses", "method": {"name": "r²SCAN+rVV10 without spin–orbit coupling or phonons, as the bare bands' conductivity masses, averaged over each edge's carriers at 300 K", "program": "The DFT code and BoltzTraP2 26.3.1", "known_error": "Without spin–orbit coupling, masses in compounds of Tl, Pb, Bi, Po or At can be far off, and in our tests on two lead chalcogenides were about four times the measured ones or more."}, "notes": ["A carrier's mass is the harmonic mean over directions.", "The distance to the next band is the least at one k-point, among the states within 0.1 eV of the edge.", "Spin–orbit coupling on its heavy atoms can change the masses markedly.", "Coordinates of k are in the reciprocal axes of the conventional cell.", "The remaining notes are on the crystal's structure and ground state.", "Without spin–orbit coupling, the gap in r²SCAN+rVV10 of a halide of Tl or Pb is typically about 10% too narrow.", "With spin–orbit coupling a gap in r²SCAN+rVV10 is usually too narrow, so it needn't be nearer the real one than the gap without."], "values": {"electron_mass_mₑ": 0.36, "electron_masses_by_direction_mₑ": {"in the ab plane": 0.24, "along c": 49}, "electron_density_of_states_mass_mₑ": 2.3, "effective_density_of_conduction_states_at_300_K_per_cm3": 8.5e+19, "conduction_bottom_at": "zone-boundary point k = (0.5, 0.5, 0)", "distance_to_the_next_conduction_band_eV": 0.0, "hole_mass_mₑ": 0.2, "hole_masses_by_direction_mₑ": {"in the ab plane": 0.14, "along c": 4.9}, "hole_density_of_states_mass_mₑ": 0.53, "effective_density_of_valence_states_at_300_K_per_cm3": 9.6e+18, "valence_top_at": "zone-boundary point k = (0.5, 0.5, 0)", "distance_to_the_next_valence_band_eV": 2.38}, "structure": {"cell": {"a": 5.416, "c": 17.062}, "sites": [["Tl", "2a", 0, 0, 0], ["Tl", "2a", 0, 0, 0.2687], ["Sn", "2a", 0, 0, 0.62], ["I", "2a", 0, 0, 0.806], ["Br", "2a", 0, 0, 0.4509], ["Cl", "4b", 0, 0.5, 0.1214]], "relaxed_in": "r²SCAN+rVV10", "starting_structure": "a calculated one from the Open Quantum Materials Database"}, "ground_state": {"method": "r²SCAN+rVV10", "program": "dft", "energy_above_hull_meV_per_atom": 69, "magnetic_order": "none"}, "notes_on_the_results": {"notes": ["Two bands meet at the conduction bottom, to within 5 meV."]}, "run_times": {"this_property": ["r²SCAN+rVV10 single point with band energies, 2 runs (7 atoms, 36 k-points): 11 s (bands at 1 k-point) and 21 s (bands at 30 k-points) on 4 vCPUs (Intel Xeon).", "r²SCAN+rVV10 single point with band energies, 5 runs (7 atoms, 36 k-points): from 12 s (bands at 252 k-points) to 27 s (bands at 320 k-points) on 16 vCPUs (Intel Xeon), summing to 93 s.", "BoltzTraP2, band interpolation and Boltzmann transport (7 atoms, 4 bands, 685 irreducible k-points): 20 s on 4 vCPUs (Intel Xeon).", "Together these used 28 vCPU-minutes."]}}